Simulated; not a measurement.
{"formula": "V3SbO9", "space_group": "Cc", "property": "elastic stiffness", "method": {"name": "r²SCAN, from the stresses under strains of about 1% with the atoms relaxed, at 0 K", "program": "dft", "known_error": "In our tests of r²SCAN on semiconductors and insulators without moments, the bulk modulus was typically 6% from the measured one (167 crystals), and the shear modulus 4%, mostly too high (57)."}, "notes": ["The constants are the independent ones, in Voigt's notation, with x along a and y in the plane of a and b.", "The first three moduli are a polycrystal's, as Hill's means of Reuss's and Voigt's bounds, and they give the sound speeds and the Debye temperature. The hydrostatic bulk modulus is a single crystal's, in the limit of zero pressure. The minimum conductivity is Cahill's estimate of what vibrations alone would carry in the same solid fully disordered, at high temperature, and isn't the crystal's.", "An elastically stable crystal can still have unstable vibrations.", "The values leave out spin–orbit coupling.", "The remaining notes are on the crystal's structure and ground state.", "In our tests on thirteen oxides of pentavalent V, the gap in r²SCAN was from 13% narrower than the measured one to 30% wider, and more often wider."], "caution": "Some of these results are doubtful; see the notes after them.", "structure": {"cell": {"a": 14.661, "b": 7.745, "c": 10.191, "beta": 130.83}, "sites": [["V", "4a", 0, 0.0581, 0], ["V", "4a", 0.0904, 0.4135, 0.9151], ["V", "4a", 0.3725, 0.1538, 0.5617], ["Sb", "4a", 0.2436, 0.2701, 0.7415], ["O", "4a", 0.0696, 0.2001, 0.9532], ["O", "4a", 0.085, 0.1163, 0.6088], ["O", "4a", 0.1227, 0.4495, 0.5726], ["O", "4a", 0.1984, 0.4144, 0.9106], ["O", "4a", 0.2599, 0.2063, 0.5642], ["O", "4a", 0.3139, 0.0893, 0.3719], ["O", "4a", 0.37, 0.4922, 0.8175], ["O", "4a", 0.4702, 0.3314, 0.6209], ["O", "4a", 0.4586, -0.0175, 0.7109]], "relaxed_in": "r²SCAN", "starting_structure": "a calculated one from the Alexandria database"}, "values": {"bulk_modulus_GPa": 10.7, "shear_modulus_GPa": 11.7, "young_modulus_GPa": 25.8, "poisson_ratio": 0.1, "elastically_stable": true, "elastic_constants_GPa": {"C11": 34.7, "C12": 6.4, "C13": 1.7, "C22": 51.0, "C23": 3.7, "C33": 11.2, "C44": 14.7, "C55": 10.5, "C66": 13.2, "C15": -6.8, "C25": -0.3, "C35": -1.4, "C46": 5.6}, "density_g_per_cm3": 3.17, "hydrostatic_bulk_modulus_GPa": 8.1, "bulk_modulus_bounds_GPa": [8.1, 13.4], "shear_modulus_bounds_GPa": [10.1, 13.4], "universal_anisotropy_index": 2.2, "bulk_over_shear_modulus": 0.91, "young_moduli_along_x_y_z_GPa": [29.5, 48.6, 10.7], "linear_compressibilities_along_x_y_z_per_TPa": [28.7, 9.98, 85.4], "longitudinal_sound_speed_km_per_s": 2.88, "transverse_sound_speed_km_per_s": 1.92, "mean_sound_speed_km_per_s": 2.1, "debye_temperature_K": 244, "minimum_lattice_thermal_conductivity_W_per_m_K": 0.57}, "ground_state": {"method": "r²SCAN", "program": "dft", "energy_above_hull_meV_per_atom": 32, "magnetic_order": "none"}, "notes_on_the_results": {"notes": ["The crystal is so anisotropic that its polycrystal's bulk modulus, and what follows from that, is only a rough guide.", "The remaining notes are on the crystal's structure and ground state.", "The crystal's relaxation moved far from the starting structure."]}, "run_times": {"this_property": ["r²SCAN relaxation in a fixed cell for the elastic constants, 9 runs (26 atoms, 45 k-points): from 20 s (4 steps) to 2.0 min (7 steps) on 16 vCPUs (AMD EPYC), summing to 8.4 min."]}}